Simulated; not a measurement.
{"formula": "TiCo2", "space_group": "P6_3/mmc", "property": "magnetic ground state among collinear orders", "method": {"name": "r²SCAN", "program": "dft", "known_error": "On metals of V to Ni other than oxides and halides in our tests, it told rightly whether a magnet has a net moment or is an antiferromagnet in 82 of 96, made strong magnets' net moments 14% too large on average, and gave moments to 13 of 22 that have no magnetic order. Its competing phases and elements may have used any of our builds. Put on one zero, their energies agreed within 0.13 meV per atom in nine of ten, but about one magnetic run in fifty ended in another state."}, "notes": ["The moments are spins alone, and a site's is that within a sphere whose radius is about 0.4 of its atom's shortest bond.", "A label such as Co1 counts that element's sites, in the structure's order.", "Moments that are too large can reverse the polarisation's sign, as they do in iron.", "A crystal with this formula and space group has been made, but this one began from another, predicted structure, and needn't have the same arrangement of atoms.", "r²SCAN puts the magnetic metals Cr, Fe and Co too low in energy beside many of their compounds, so one that has been made can seem unstable, most of all where that element is among its competing phases.", "In our tests r²SCAN made most magnetic metals' net moments too large, a few by over half. A weak moment can be several times too large, and even a large one may not be real."], "caution": "Some of these results are doubtful; see the notes after them.", "values": {"magnetic_order": "ferrimagnetic", "kind_of_order_is_decided_in_this_method": true, "net_moment_μB_per_formula_unit": 1.93, "magnetisation_T": 0.6, "site_moments_μB": {"Ti": -0.78, "Co1": 1.69, "Co2": 1.56}, "spin_polarisation_at_fermi_level_percent": -31, "list_of_orders": [{"order": "the ground state's order (spins opposed in none of the Co2–Co2 pairs at 2.32 Å, none of the Co1–Co2 pairs at 2.37 Å, all of the Co2–Ti pairs at 2.74 Å and all of the Co1–Ti pairs at 2.77 Å)", "energy_meV_per_magnetic_atom": 0}, {"order": "spins opposed in 2/3 of the Co2–Co2 pairs at 2.32 Å and none of the Co1–Co2 pairs at 2.37 Å (0.1 μB on Ti)", "energy_meV_per_magnetic_atom": 67}, {"order": "spins opposed in none of the Co2–Co2 pairs at 2.32 Å, half of the Co1–Co2 pairs at 2.37 Å, none of the Co2–Ti pairs at 2.74 Å and all of the Co1–Ti pairs at 2.77 Å (0.4 μB on only half of the Ti)", "energy_meV_per_magnetic_atom": 84}]}, "structure": {"cell": {"a": 4.738, "c": 7.679}, "sites": [["Ti", "4f", "1/3", "2/3", 0.0606], ["Co", "2a", 0, 0, 0], ["Co", "6h", 0.83, 0.66, 0.25]], "relaxed_in": "r²SCAN", "starting_structure": "a calculated one from the Open Quantum Materials Database"}, "ground_state": {"method": "r²SCAN", "program": "dft", "energy_above_hull_meV_per_atom": 50}, "notes_on_the_results": {"notes": ["By their coarse meshes of k-points, the list's energies can be several meV off.", "The polarisation is averaged over about 0.1 eV, and is negative since it favours the minority spin.", "This is the lowest state found from 52 collinear starts. The list's distances and energies, per Co, are from rougher runs with fewer k-points, on the structure relaxed from parallel spins. Some spins of a parallel start turned over by themselves, so there is no relaxed parallel state to compare with. The list leaves out further states, from +84 up."]}}